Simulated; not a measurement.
{"formula": "Ag10Si3S11", "space_group": "P-1", "property": "point defect", "of": {"defect": "S vacancy", "site": ["S", "2i", 0.285, 0.1564, 0.609]}, "method": {"name": "HSE06 supercell at one k-point, with the atoms held where r²SCAN left them after a search in PBEsol, and corrected for its size", "program": "VASP 6.6.1, with our DFT code for the band gap and the permittivities, and pydefect 0.10.1 for the correction", "known_error": "Seven anion vacancies' levels were 0.5 eV from measured ones on average."}, "notes": ["Only the nearest neighbours are listed, so longer bonds may be left out.", "The remaining notes are on the crystal's structure and ground state.", "r²SCAN puts Cu's and Ag's filled d levels too high, so such a compound's gap is typically 0.6 to 1.1 eV too narrow, and can close."], "caution": "Some of these results are doubtful; see the notes after them.", "structure": {"cell": {"a": 6.433, "b": 12.389, "c": 13.569, "alpha": 68.7, "beta": 80.06, "gamma": 79.15}, "sites": [["Ag", "2i", 0.0087, 0.2668, 0.3129], ["Ag", "2i", 0.0588, 0.687, 0.4706], ["Ag", "2i", 0.1143, 0.9625, 0.6534], ["Ag", "2i", 0.2051, 0.5852, 0.0357], ["Ag", "2i", 0.2349, 0.4007, 0.8316], ["Ag", "2i", 0.2864, 0.8375, 0.1225], ["Ag", "2i", 0.2851, 0.3615, 0.6297], ["Ag", "2i", 0.3278, 0.0234, 0.9009], ["Ag", "2i", 0.3916, 0.9674, 0.2989], ["Ag", "2i", 0.3367, 0.7308, 0.8108], ["Si", "2i", 0.1938, 0.1793, 0.0639], ["Si", "2i", 0.3024, 0.5137, 0.3021], ["Si", "2i", 0.4845, 0.2094, 0.4604], ["S", "2i", 0.0168, 0.5258, 0.6647], ["S", "2i", 0.0312, 0.3285, 0.1049], ["S", "2i", 0.1053, 0.0175, 0.1782], ["S", "2i", 0.1111, 0.2021, 0.911], ["S", "2i", 0.1945, 0.8639, 0.5141], ["S", "2i", 0.285, 0.1564, 0.609], ["S", "2i", 0.3232, 0.6796, 0.3084], ["S", "2i", 0.3954, 0.1718, 0.3365], ["S", "2i", 0.4704, 0.4962, 0.1577], ["S", "2i", 0.4705, 0.8186, 0.9456], ["S", "2i", 0.4819, 0.3963, 0.4295]], "relaxed_in": "r²SCAN", "starting_structure": "a calculated one from the Materials Project"}, "values": {"host_band_gap_eV": 2.01, "stable_charges": [2, 0], "further_charges_may_be_stable": true, "transition_levels": [{"charges": "+2/0", "above_valence_band_eV": 0.56, "below_conduction_band_eV": 1.45}]}, "ground_state": {"method": "r²SCAN", "program": "our DFT code", "energy_above_hull_meV_per_atom": 0, "magnetic_order": "none"}, "notes_on_the_results": {"notes": ["Charges from +2 to 0 were calculated, in a supercell of 96 atoms whose images lie 12.8 Å apart. There, at one mean-value k-point, away from Γ, VASP relaxed eight defect structures with PBEsol, and then, with r²SCAN, the best at each charge that the defect held. A relaxation stops, often at its first step in the second functional, once it is predicted to gain under 4 meV more in the first or 8 meV in the second, and that gain is counted. One that runs out of steps may have up to 50 meV left. The size correction (after Kumagai and Oba) uses a static permittivity of 11.3 to 14.7 by axis. Of three sites it is on the one that is lowest at a charge of +2, by 0.54 and 0.84 eV in PBEsol. Its other charges were started only there, and on another site its levels may differ. Of the eleven sites that S has, only three were calculated.", "VASP then ran HSE06 on three of the defect's structures and on the perfect cell, with the atoms held. Those are the states that were stable in r²SCAN or might become so, and the hybrid hasn't tested any other charge. The valence-band top is the perfect cell's highest level, moved by r²SCAN's step from its k-point to the true top, and the gap of 2.0 eV is HSE06's by our DFT code.", "As the Fermi level rises through the gap, the defect's charge seems to go from +2 to 0. (+2/0) lies 0.56 eV above the valence-band top and 1.45 eV below the conduction-band bottom. It takes more than one electron at once (negative U), and there the charge +1 lies 0.31 eV higher. No negative state was found to be stable in the gap.", "Counting from the valence-band top, the study from r²SCAN's energies, in the same gap, has (+2/0) at 0.52 eV.", "At a charge of +2, its nearest Si (at first 2.15 Å away) moves about 0.9 Å outwards, and its nearest Ag (at first 2.56 Å away) moves about 0.65 Å outwards. At a charge of 0, one Ag atom nearby moves 1.5 Å towards the site, and then has 1 Si at 2.58 Å, 2 S at 2.74 to 2.87 Å and 3 Ag at 2.85 to 2.98 Å, while one other Ag atom moves 1.2 Å towards the site.", "No run was made at a negative charge, since the search stops where PBEsol shows no level of the defect's own for more electrons, so such a state isn't ruled out.", "The study in r²SCAN has these doubts, which the hybrid hasn't tested. A separate search, for the crystal's doping limits, found this defect lower, with a formation energy at the valence-band top of 3.22 eV at a charge of −1 and 4.86 eV at −2, though perhaps on another site. So a stable charge or a level may be missing or wrong here.", "The remaining notes are on the crystal's structure and ground state.", "The crystal's relaxation moved far from the starting structure."]}, "run_times": {"this_property": ["Our DFT code, r²SCAN single point (48 atoms, 12 k-points): 7 s on 16 vCPUs (AMD EPYC).", "Our DFT code, HSE06 single point with band energies (48 atoms, 6 k-points, bands at 1 k-point): 4.8 min on 32 vCPUs (Intel Xeon).", "Our DFT code, r²SCAN single point with band energies (48 atoms, 30 k-points, bands at 4 k-points): 61 s on 16 vCPUs (Intel Xeon).", "Our DFT code, r²SCAN DFPT Γ-point phonons, permittivity and Born charges with their ground state (48 atoms, 24 k-points, further k-points of its own for the field's response): 38 min on 16 vCPUs (Intel Xeon).", "Our DFT code, r²SCAN DFPT Γ-point phonons with their ground state (48 atoms, 72 k-points): 70 min on 16 vCPUs (Intel Xeon).", "pydefect, finite-size charge corrections, 10 runs: 2 to 3 s each on 4 vCPUs, summing to 23 s.", "Its runs, timed or not, include those on the perfect crystal, and the semilocal search for the defect's structures."]}}